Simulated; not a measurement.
{"title": "Selective deposition: a molecule's loss from a full layer of EtOH [ethanol] on wurtzite CoO(0001) with 5.7 bridging OH per nm² (a model of cobalt's native oxide), by H₂O [water]", "notation": "A star marks what is bound to the surface. Where an atom or a bond is called the face's, it may be the layer's.", "scope": "Only a few sorts of loss were searched, and “the by-product” is whatever leaves the layer. No other isomer of what leaves was searched.", "series": [{"series": "Selective deposition: a molecule's loss from a layer of EtOH [ethanol] on each surface, by H₂O [water]", "what_changes": "the surface"}, {"series": "Selective deposition: a molecule's loss from a layer of each inhibitor on wurtzite CoO(0001) with 5.7 bridging OH per nm² (a model of cobalt's native oxide), by H₂O [water]", "what_changes": "the inhibitor"}, {"series": "Selective deposition: a molecule's loss from a layer of EtOH [ethanol] on wurtzite CoO(0001) with 5.7 bridging OH per nm² (a model of cobalt's native oxide), by each co-reactant", "what_changes": "the co-reactant"}], "method": {"slab": "The slab was cut from the bulk crystal, with 3 bilayers, an OH across each pair of top Co, and H on half of its back's O, so that every Co is Co(II) with four bonds. The whole slab was relaxed, and its lowest bilayer then held. An anneal with a learned potential moved half of the OH to other pairs, which r²SCAN+rVV10 found lower. Its moments are opposed, in the lowest collinear order that a search found, and its lattice is kept hexagonal. It carries a layer of C₂H₅O from EtOH, held by O–Co bonds, in place of some of the face's OH (EtOH + OH* → C₂H₅O* + H₂O), with 8 in the cell, or 5.7 per nm². Learned potentials proposed that packing, and it's full by our own criterion. For each sort of loss up to three molecules were tried, from the half that the potential finds better held (or the nearest pairs, for a disulfide), and the easiest is given. A weaker one may go sooner, and the last ones later. For this record DFT relaxed all but the 40 held atoms of the slab's 168 (Co₄₈C₁₆H₄₈O₅₆), in a periodic cell of 12.74 by 12.74 Å at 120° (1.40 nm²) that is 27.5 Å high.", "dft": "Plane-wave PAW DFT in our DFT code, with a cutoff of 540 eV (around which the plane waves fade out), the Γ point alone, Gaussian smearing of 0.01 eV and a dipole correction. Each gas is one molecule in a box, at the same cutoff. Structures were converged on r²SCAN+rVV10's own forces, to 0.03 eV/Å unless a doubt says otherwise, by our optimiser, in which a learned potential only chooses the next point. Each energy is then a single point with a search for lower electronic states, magnetic ones included. That search keeps the slab's magnetic order. The values in HSE06-D3(BJ), optB88-vdW and rev-vdW-DF2 are such single points on r²SCAN+rVV10's structures, and not those methods' own minima or saddles. ωB97M-V was run only where r²SCAN+rVV10 gives the slab a gap of over 1.2 eV in all the states concerned.", "search_for_poses": "The bound state is the lowest unreacted one that the searches for reactions met, so only places near the reacting sites were tried.", "search_for_reactions": "The sorts of reaction were chosen by rule, from the molecule's groups and the face's sites. Each was searched with the potential PET-MAD (PET-MAD-S 1.6, learned from r²SCAN without spin), with D3(BJ) added, from many docked starts at a few sites of each kind, by climbing from half-made bonds and by driving them. DFT followed the likeliest paths of the likeliest sorts, going by their tops and by how firmly their products are held. A product is its own path's, and a lower one may lie at another site. A saddle has a negative curvature in DFT, and was followed down on both sides. No barrier was searched for between the gas, the bound state and a path's own start. A lower path, or another reaction altogether, may exist.", "warnings": "The optimiser's points go through the program's interface for dynamics, which can warn of a trajectory's energy whenever the search jumps to an unrelated structure. A real change of electronic state at a given structure shows against its single point, and is then listed as a doubt.", "states": "All of these are r²SCAN+rVV10's, unless a key names another method. An atom's number is its place in the cell, and a bonded neighbour is any atom within about 1.3 times the sum of the covalent radii, which at a saddle can be a mere contact. Energies count from the surface before the step, with any arriving gas far away. An imaginary wavenumber is from DFT's curvature along a direction that the optimiser's model gave, so its size is a lower limit. Atoms' moments are Hirshfeld's. A slab's gap and edges are those of the whole thin slab at its k-points, surface states and underside included, so they aren't the material's own. Where a molecule has no bound empty level, its LUMO is a state of its box. The dipole is the whole cell's, and is positive where its positive end is on top. Lists of vibrations hold the other atoms still, and so can give a smaller imaginary one. Positions are those of the molecule and the atoms that hold it, with the vacuum along +z."}, "known_errors": ["This method's transition states missed our check against measurements: r²SCAN+rVV10 put 18 of 19, mostly of small molecules on silicon and metals, lower against the gas than experiments do, and was off by 0.38 eV on average (76% of their mean size, or 3.7 decades in a rate at 250 °C), and rev-vdW-DF2 by 0.30 eV (59%). A second check judged r²SCAN+rVV10's mean errors by pass marks that we fixed beforehand. Its measurements are mostly of small molecules, and its desorptions mostly of weakly bound ones, near 200 K. The 55 free-energy barriers to desorption from metals were 22% off, mostly too high, which passes, but is no better than guessing one value for all (rev-vdW-DF2 was 30% off, mostly too low, and misses). Without Au and Ag r²SCAN+rVV10's error is 32%, which would miss. The 31 on bare oxides and graphite were 18% off, which passes (rev-vdW-DF2 was 29% off, and misses). The 20 prefactors of desorption were 1.5 decades off, mostly too high, which only just passes, but is no better than guessing one value for all. The 16 free-energy barriers to a first reaction on metals were 26% off, mostly too low, which misses (rev-vdW-DF2 was 26% off, mostly too low, and misses). The 14 free-energy barriers to a layer's decomposition on metals were 51% off, mostly too high, which misses, and is no better than guessing one value for all (rev-vdW-DF2 was 50% off, and misses). The worst was four times too high, in a perfect layer that left its fragments no free site, and 3 more layers gave no value. The 10 chances that a precursor reacts at a collision were 4.2 decades off, too high in 8, which misses, and is no better than guessing one value for all (rev-vdW-DF2 was 4.0 decades off, too high in 8, and misses). About half of those references are our estimates from the dose that saturates a face, whereas the calculation is for its best site. The 12 chances that H₂ or CH₄ reacts at a collision with a metal were 1.6 decades off, too high in 12, which passes (rev-vdW-DF2 was 1.0 decades off, too high in 10, and passes). The 43 full layers' densities were 27% off, which misses. On metals the outcome was right for 42 of 43 molecules that react on heating, and 18 of 27 that leave whole, which misses. Another 5 of its slowest cases hadn't ended. No rate was checked for a precursor of Mo, Ru or Hf, on a native oxide, or for any precursor on a layer.", "Four cases with cobalt's spin, three of them on its oxide, were repeated in VASP as r²SCAN+rVV10 single points. Of their 14 energies, 12 agree within 0.03 eV (by 1% of their mean size, on average). The other two are 0.4 and 1.1 eV higher in VASP (32% and 24%), which kept another spin in the first, and probably another electronic state in the second. Two repeats on the metal didn't finish.", "Outside the rates, energies are electronic ones, extrapolated to no smearing, with no zero-point, thermal or entropy terms and no spin–orbit coupling. They hold for this slab and coverage, and the slab's size wasn't varied for this case.", "The layer is one small, perfect patch, and its neighbours' rearranging adds noise to every energy. A molecule beside a gap, a step or an earlier loss may go much sooner. One that has made further bonds to the face or to its neighbours, which this layer leaves out, may go much later.", "These are calculated steps on ideal slabs, and no forecast of whether or where a film grows, even where the methods agree. A rule that we built on such steps called 22 of 50 published cases of selective deposition rightly (44%), where always saying “no selectivity” gets 25.", "On the cobalt oxide, rev-vdW-DF2 and optB88-vdW nearly close the slab's gap (to 0.1 and 0.2 eV, against 0.9 in r²SCAN+rVV10 and 2.6 in HSE06-D3(BJ)), so their values there deserve less trust. For two layers' loss by heat they put the products 0.4 to 1.1 eV (18 to 36%) below r²SCAN+rVV10's, where HSE06-D3(BJ) put them 0.3 eV above."], "doubts": ["A real native oxide is disordered, has the metal beneath it, and is closer to Co(OH)₂ and rock-salt CoO, whose Co has six bonds. Wurtzite stands in for those because a rock-salt slab had several orbital states within about 0.1 eV, between which repeated runs differed. No Hubbard U is applied to Co.", "Some of these results are doubtful; see the notes after them."], "binding": {"reference": "The binding counts from another form of the surface, 0.08 eV below the prepared one in r²SCAN+rVV10, which was met in this search, so that the surface's own rearrangement isn't taken for binding. “The surface alone” below is that form, whose levels and dipole can differ from the prepared one's.", "value": {"quantity": "adsorption energy, which is negative where it binds. With its sign turned it's the barrier to desorption, if none lies in the way of adsorption", "eV": {"r²SCAN+rVV10": -0.82, "HSE06-D3(BJ)": -0.78, "optB88-vdW": -0.8, "rev-vdW-DF2": -0.74}, "agreement": "The slab's 4 methods with dispersion agree on the sign, and span 0.08 eV, or 10% of r²SCAN+rVV10's value."}, "held_by": "1 bond between its O and the face's Co and 2 hydrogen bonds between its H and the face's O", "shortest_distances_Å": {"its O to the face's Co": 2.0, "its H to the face's O": 1.46}, "its_most_stretched_bond": "O–H, by 8%", "states": {"the surface alone": {"bonded_neighbours_Å": {"Co96": "O77 1.96, O76 2.02, O80 2.03, O107 2.16, O123 2.19", "O123": "C122 1.42, Co92 2.09, Co96 2.19, Co93 2.20"}, "bader_charges_e": {"Co96": 1.33, "O123": -1.21}, "moments_muB": {"cell": 0.0, "Co95": 2.6, "Co93": 2.59, "Co88": 2.59, "Co96": -2.59}, "gap_eV": {"r²SCAN+rVV10": 0.97, "HSE06-D3(BJ)": 2.7}, "band_edges_from_the_vacuum_eV": {"r²SCAN+rVV10": {"highest_filled": -3.46, "lowest_empty": -2.49}, "HSE06-D3(BJ)": {"highest_filled": -4.52, "lowest_empty": -1.82}}, "dipole_e_Å": -0.15}, "the free molecule": {"bonded_neighbours_Å": {"O169": "H170 0.96, H171 0.96", "H170": "O169 0.96"}, "bader_charges_e": {"O169": -1.13, "H170": 0.57}, "homo_lumo_gap_eV": {"r²SCAN+rVV10": 7.22, "HSE06-D3(BJ)": 7.97}}, "the bound molecule": {"bonded_neighbours_Å": {"Co96": "O80 1.95, O77 1.96, O76 1.96, O169 2.00", "O123": "C122 1.40, Co92 1.93", "O169": "H171 0.99, H170 1.04, Co96 2.00", "H170": "O169 1.04"}, "bader_charges_e": {"Co96": 1.29, "O123": -1.22, "O169": -1.28, "H170": 0.64, "sum over the atoms from the gas": -0.01}, "moments_muB": {"cell": 0.0, "Co88": 2.59, "Co87": -2.59, "Co85": -2.58, "Co95": 2.58}, "gap_eV": {"r²SCAN+rVV10": 0.98, "HSE06-D3(BJ)": 2.67}, "dipole_e_Å": -0.33}}, "vibrations": {"method": "r²SCAN+rVV10, harmonic, with imaginary wavenumbers written as negative", "moving_atoms": "H3O3", "zero_point_energy_less_the_reactants_eV": 0.13, "wavenumbers_per_cm": [3153, 2960, 2344, 1669, 1282, 1206, 1186, 1035, 827, 798, 787, 482, 454, 417, 388, 347, 263, 214]}, "positions_Å": "O76 3.02 9.08 12.24; O77 4.74 11.79 12.07; O80 6.37 9.13 12.39; Co92 1.47 10.11 12.92; Co96 4.68 9.98 12.82; C122 1.30 11.23 15.77; O123 1.76 10.30 14.83; O169 4.24 10.55 14.69; H170 3.22 10.41 14.81; H171 4.39 11.54 14.65"}, "reactions": [{"sort": "the group's replacement by the co-reactant", "equation": "C₂H₅O* + H₂O → EtOH + OH*", "reacting_bonds": {"where_the_path's_search_began": "at a Co atom bonded to four O, for the third molecule that was tried", "bonds_to_form": ["H170–O115", "O169–Co94"], "bonds_to_break": ["O169–H170"], "bonds_free_to_break_or_stay": ["O115–Co90", "O115–Co94", "O115–Co95"]}, "outcome": "One saddle was found on the path.", "reference": "Its energies count from another form of the surface, 0.08 eV below the prepared one in r²SCAN+rVV10.", "values": [{"quantity": "barrier, from the bound molecule to the highest saddle", "eV": {"HSE06-D3(BJ)": 0.62, "optB88-vdW": 0.6, "rev-vdW-DF2": 0.61}}, {"quantity": "energy of the highest saddle, from the reactants apart", "eV": {"HSE06-D3(BJ)": -0.16, "optB88-vdW": -0.19, "rev-vdW-DF2": -0.14}}, {"quantity": "reaction energy with all the products on the surface, from the reactants apart", "eV": {"HSE06-D3(BJ)": -0.23, "optB88-vdW": -0.4, "rev-vdW-DF2": -0.35}}, {"quantity": "reaction energy with the by-product in the gas, from the reactants apart", "eV": {"optB88-vdW": 0.31, "rev-vdW-DF2": 0.22}}, {"quantity": "desorption energy of the by-product, which includes the surface's relaxation afterwards, with no barrier searched for", "eV": {"r²SCAN+rVV10": 0.67, "HSE06-D3(BJ)": 0.47, "optB88-vdW": 0.71, "rev-vdW-DF2": 0.57}, "agreement": "The slab's 4 methods with dispersion agree on the sign, and span 0.24 eV, or 36% of r²SCAN+rVV10's value."}], "notes": ["The search met a form of the surface 0.08 eV below the one that it began from, and energies count from the lower. A state that doesn't share that form may be too high by about as much."], "states": [{"state": "the path's start", "is": "a minimum", "lengths_Å": {"H170–O115": 1.47, "O169–Co94": 2.06, "O169–H170": 1.04, "O115–Co90": 2.08, "O115–Co94": 2.98, "O115–Co95": 2.16}, "other_bonds_since_the_reactants": "Co96–O123 parted"}, {"state": "the saddle", "is": "a saddle", "lengths_Å": {"H170–O115": 1.36, "O169–Co94": 2.05, "O169–H170": 1.08, "O115–Co90": 2.84, "O115–Co94": 2.93, "O115–Co95": 1.97}, "angles_deg": {"O169–H170–O115": 166, "Co90–O115–H170": 110, "Co94–O115–H170": 48, "Co95–O115–H170": 118, "H170–O169–Co94": 87, "O115–Co94–O169": 55}, "imaginary_wavenumber_per_cm": 70, "bonded_neighbours_Å": {"Co90": "O75 1.87, O70 1.89, O74 1.90", "Co94": "O78 1.91, O79 1.95, O74 1.97, O169 2.05", "Co95": "O115 1.97, O80 2.00, O75 2.02, O79 2.05", "O115": "C114 1.42, Co95 1.97", "O169": "H171 0.97, H170 1.08, Co94 2.05", "H170": "O169 1.08"}, "bader_charges_e": {"Co90": 1.2, "Co94": 1.28, "Co95": 1.34, "O115": -1.22, "O169": -1.24, "H170": 0.64}, "moments_muB": {"cell": 0.0, "Co96": -2.59, "Co87": -2.59, "Co88": 2.59, "Co95": 2.59}, "gap_eV": {"r²SCAN+rVV10": 0.96, "HSE06-D3(BJ)": 2.67}, "dipole_e_Å": -0.22}, {"state": "the path's end", "is": "a minimum", "lengths_Å": {"H170–O115": 1.07, "O169–Co94": 1.96, "O169–H170": 1.39, "O115–Co90": 3.67, "O115–Co94": 3.18, "O115–Co95": 2.02}, "bonded_neighbours_Å": {"Co90": "O75 1.84, O70 1.86, O74 1.90", "Co94": "O78 1.93, O169 1.96, O79 1.97, O74 1.99", "Co95": "O80 1.97, O79 2.01, O115 2.02, O75 2.03", "O115": "H170 1.07, C114 1.43, Co95 2.02", "O169": "H171 0.96, Co94 1.96", "H170": "O115 1.07"}, "bader_charges_e": {"Co90": 1.15, "Co94": 1.29, "Co95": 1.34, "O115": -1.2, "O169": -1.23, "H170": 0.64}, "moments_muB": {"cell": 0.0, "Co96": -2.59, "Co87": -2.59, "Co88": 2.59, "Co93": 2.59}, "gap_eV": {"r²SCAN+rVV10": 0.94, "HSE06-D3(BJ)": 2.65}}, {"state": "the surface after the step", "is": "a minimum", "bonded_neighbours_Å": {"Co90": "O70 1.92, O75 1.93, O74 1.97, O169 1.99", "Co94": "O78 1.92, O79 1.97, O74 1.99, O169 2.00", "Co95": "O80 1.93, O79 1.96, O75 1.96, O107 2.10", "O169": "H171 0.96, Co90 1.99, Co94 2.00"}, "bader_charges_e": {"Co90": 1.27, "Co94": 1.27, "Co95": 1.27, "O169": -1.23}, "moments_muB": {"cell": 0.0, "Co93": 2.59, "Co88": 2.59, "Co87": -2.59, "Co85": -2.58}, "gap_eV": {"r²SCAN+rVV10": 1.0, "HSE06-D3(BJ)": 2.71}, "band_edges_from_the_vacuum_eV": {"r²SCAN+rVV10": {"highest_filled": -3.57, "lowest_empty": -2.57}, "HSE06-D3(BJ)": {"highest_filled": -4.64, "lowest_empty": -1.93}}, "dipole_e_Å": -0.21, "other_bonds_since_the_reactants": "Co90–O169 formed"}, {"state": "the leaving gas", "is": "a molecule of C₂H₆O", "lengths_Å": {"H170–O115": 0.96}, "bonded_neighbours_Å": {"O115": "H170 0.96, C114 1.43", "H170": "O115 0.96"}, "bader_charges_e": {"O115": -1.11, "H170": 0.56}, "homo_lumo_gap_eV": {"r²SCAN+rVV10": 6.35, "HSE06-D3(BJ)": 6.97}}], "vibrations_at_its_top": {"method": "r²SCAN+rVV10, harmonic, with imaginary wavenumbers written as negative", "moving_atoms": "C2H7CoO2", "zero_point_energy_less_the_reactants_eV": 0.07, "wavenumbers_per_cm": [3738, 3108, 3088, 3063, 3018, 3016, 1860, 1512, 1493, 1485, 1475, 1390, 1382, 1314, 1256, 1158, 1108, 1044, 890, 806, 672, 554, 478, 431, 318, 290, 278, 242, 239, 194, 146, 134, 123, 87, 81, -57]}, "positions_Å": {"the saddle": "O70 3.45 3.64 12.12; O74 6.51 3.65 12.22; O75 4.71 6.48 12.16; O78 9.69 3.58 12.22; O79 7.88 6.48 12.30; O80 6.34 9.18 12.39; Co90 4.96 4.68 12.60; Co94 8.16 4.60 12.73; Co95 6.23 7.34 13.16; C113 6.58 6.41 17.02; C114 5.81 5.79 15.87; O115 6.43 6.03 14.62; H116 6.71 7.48 16.89; H117 7.58 5.96 17.09; H118 6.07 6.23 17.97; H119 5.76 4.71 16.03; H120 4.78 6.16 15.85; O169 8.50 4.77 14.74; H170 7.64 5.44 14.78; H171 9.30 5.27 14.96", "the surface after the step": "O70 3.45 3.63 12.14; O74 6.47 3.45 12.04; O75 4.76 6.32 12.08; O78 9.49 3.73 12.39; O79 7.87 6.51 12.38; O80 6.36 9.31 12.29; Co90 5.01 4.54 12.78; Co94 7.86 4.61 12.88; Co95 6.20 7.45 12.78; O107 4.69 8.13 14.07; O169 6.38 4.81 14.21; H171 6.35 5.54 14.84"}}], "rates": {"about": "Rates are by transition-state theory, from each named method's energies on r²SCAN+rVV10's structures, with a value for each temperature. The spread is the range of the methods' logarithms. rev-vdW-DF2 and optB88-vdW are close kin, so their agreement shows little. Gases are ideal, with their translation, rigid rotation, symmetry number and spin. Calculated vibrations are r²SCAN+rVV10's harmonic ones, of the whole molecule and of the surface's light atoms that it engages. A small imaginary one counts as real, and any under 50 cm⁻¹ is raised to that. Every site is taken to cover 0.2 nm², to match the calculated one, to ignore its neighbours and to trap each molecule that strikes it while it's empty. Desorption follows from that by detailed balance. “At once” marks a constant over kT/h, about 10¹³ s⁻¹, where this theory fails and no spread is given. A reaction's rate is how fast an unreacted site is converted for good, if that were its only reaction. A layer's group that leaves as a molecule counts as lost only once it's in the gas. The rate includes the wait for a molecule, so it can't exceed the collisions, and methods that all reach that limit may still differ on the barrier. Tunnelling, other conformers and a weakly bound molecule's free gliding are left out, so the spread isn't the whole error. These are single steps on an ideal face, and not rates of growth.", "celsius": [150, 250, 350, 450], "gas_pressure_Pa": 10, "log10_collisions_with_a_site_per_second": [4.8, 4.7, 4.7, 4.7], "the_whole_molecule": {"vibrations": "calculated", "entropy_of_adsorption_J_per_mol_K_at_250_C_and_1_bar": -172, "desorption": {"log10_prefactor_per_second_at_250_C": 17.5, "arrhenius_activation_energy_eV_at_250_C": {"r²SCAN+rVV10": 0.75, "rev-vdW-DF2": 0.67, "optB88-vdW": 0.72, "HSE06-D3(BJ)": 0.7}, "log10_rate_constant_per_second": {"r²SCAN+rVV10": [8.6, 10.3, 11.4, 12.2], "rev-vdW-DF2": [9.5, 11.1, 12.1, 12.8], "optB88-vdW": [8.9, 10.6, 11.7, 12.4], "HSE06-D3(BJ)": [9.2, 10.8, 11.8, 12.6], "spread": [0.9, 0.8, 0.7, 0.6]}}, "log10_share_of_sites_taken_if_it_did_not_react": {"r²SCAN+rVV10": [-3.8, -5.5, -6.7, -7.6], "rev-vdW-DF2": [-4.8, -6.3, -7.4, -8.2], "optB88-vdW": [-4.1, -5.8, -7.0, -7.8], "HSE06-D3(BJ)": [-4.4, -6.0, -7.1, -7.9], "spread": [1.0, 0.8, 0.7, 0.6]}}, "reactions": [{"equation": "C₂H₅O* + H₂O → EtOH + OH*", "vibrations": "calculated", "over_its_transition_state_from_the_bound_molecule": {"log10_prefactor_per_second_at_250_C": 13.4, "arrhenius_activation_energy_eV_at_250_C": {"r²SCAN+rVV10": 0.52, "rev-vdW-DF2": 0.59, "optB88-vdW": 0.58, "HSE06-D3(BJ)": 0.6}, "log10_rate_constant_per_second": {"rev-vdW-DF2": [6.5, 7.8, 8.7, 9.4], "optB88-vdW": [6.5, 7.8, 8.7, 9.4], "HSE06-D3(BJ)": [6.3, 7.7, 8.6, 9.3]}}, "log10_reverse_rate_constant_per_second": {"rev-vdW-DF2": [10.0, 10.5, 10.8, 11.0], "optB88-vdW": [10.1, 10.6, 11.1], "HSE06-D3(BJ)": [11.7, 11.8, 11.9, 12.0]}, "desorption_of_its_by_product": {"log10_prefactor_per_second_at_250_C": 17.5, "arrhenius_activation_energy_eV_at_250_C": {"r²SCAN+rVV10": 0.62, "rev-vdW-DF2": 0.52, "optB88-vdW": 0.66}, "log10_rate_constant_per_second": {"r²SCAN+rVV10": [10.1, 12.5, 13.1], "rev-vdW-DF2": [11.3, 12.5, "at once", "at once"], "optB88-vdW": [9.6, 11.1, 12.2, 12.9], "HSE06-D3(BJ)": [12.4, "at once", "at once", "at once"]}}, "log10_chance_that_a_colliding_molecule_reacts_before_it_leaves": {"rev-vdW-DF2": [-3.1, -3.3, -3.4, -3.5], "optB88-vdW": [-3.0, -2.8, -3.0, -3.1], "HSE06-D3(BJ)": [-2.9, -3.1, -3.2, -3.3]}, "log10_rate_per_site_per_second": {"rev-vdW-DF2": [1.7, 1.4, 1.3, 1.2], "optB88-vdW": [1.7, 1.9, 1.7, 1.6], "HSE06-D3(BJ)": [1.9, 1.6, 1.5, 1.3]}}]}, "notes_on_the_results": {"doubts": ["The layer is crowded, in that its weakest molecule gains up to 0.3 eV less than a lone one in r²SCAN+rVV10. Any one molecule's loss can relieve that, so a fast loss may only thin the layer.", "The face has rearranged under the bound molecule, in that 3 of its Co–O bonds parted. The binding includes that, and no barrier to it was searched for."]}, "run_times": ["r²SCAN+rVV10 relaxation in our DFT code, with the learned potential PET-MAD, given Zn for Co, choosing the steps, 7 runs (162 to 171 atoms): 681 to 5,108 s each on 16 vCPUs (AMD EPYC, Intel Xeon).", "r²SCAN+rVV10 single point in our DFT code, with a search for lower electronic states, 10 runs (162 to 171 atoms): 392 to 1,622 s each on 16 vCPUs (AMD EPYC, Intel Xeon).", "r²SCAN+rVV10 relaxation of a molecule in our DFT code, with the learned potential PET-MAD choosing the steps, 2 runs (3 to 9 atoms): 14 to 24 s each on 8 vCPUs (AMD EPYC).", "r²SCAN+rVV10 single point of a molecule in our DFT code, with a search for lower electronic states, 2 runs (3 to 9 atoms): 15 to 28 s each on 8 vCPUs (AMD EPYC).", "search for the step's paths with the learned potential PET-MAD and D3(BJ) (171 atoms): 6,207 s on 32 vCPUs (Intel Xeon).", "r²SCAN+rVV10 search for saddles and their ends in our DFT code, with the learned potential PET-MAD, given Zn for Co, choosing the steps (171 atoms): 6,688 s on 16 vCPUs (AMD EPYC).", "anneals by molecular dynamics, and relaxations with a learned potential, and not DFT (162 atoms): 19 s on one shared H100.", "rev-vdW-DF2 single point of a molecule in our DFT code, with a search for lower electronic states, 2 runs (3 to 9 atoms): 9 to 24 s each on 8 vCPUs (AMD EPYC).", "optB88-vdW single point of a molecule in our DFT code, with a search for lower electronic states, 2 runs (3 to 9 atoms): 16 to 24 s each on 8 vCPUs (AMD EPYC).", "HSE06-D3(BJ) single point of a molecule in our DFT code, with a search for lower electronic states, 2 runs (3 to 9 atoms): 10 to 28 s each on 8 vCPUs (AMD EPYC).", "rev-vdW-DF2 single point in our DFT code, with a search for lower electronic states (168 atoms): 468 s on 16 vCPUs (Intel Xeon).", "optB88-vdW single point in our DFT code, with a search for lower electronic states (168 atoms): 208 s on 16 vCPUs (AMD EPYC).", "HSE06-D3(BJ) single point in our DFT code, with a search for lower electronic states (168 atoms): 6,498 s on 16 vCPUs (Intel Xeon).", "rev-vdW-DF2 single points on 4 structures in our DFT code, with a search for lower electronic states (171 atoms): 3,247 s on 16 vCPUs (Intel Xeon).", "optB88-vdW single points on 4 structures in our DFT code, with a search for lower electronic states (171 atoms): 2,365 s on 16 vCPUs (Intel Xeon).", "HSE06-D3(BJ) single points on 4 structures in our DFT code, with a search for lower electronic states (171 atoms): 25,673 s on 16 vCPUs (Intel Xeon).", "r²SCAN+rVV10 force constants by finite differences in our DFT code, 7 runs (162 to 171 atoms): 879 to 7,791 s each on 16 vCPUs (AMD EPYC, Intel Xeon).", "r²SCAN+rVV10 force constants by finite differences in our DFT code, 2 runs (3 to 9 atoms): 57 to 174 s each on 8 vCPUs (AMD EPYC)."]}